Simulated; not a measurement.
{"formula": "LiCuSnO4", "space_group": "C2/m", "property": "refractive index and optical absorption", "method": {"name": "r²SCAN by independent particles, moved to HSE06's gap, without excitons, local fields, phonons or spin–orbit coupling", "program": "dft", "known_error": "We have no test on magnets, and in our tests on 54 other crystals with direct gaps over 1.2 eV, it missed the refractive index measured below the gap by 3% on average."}, "notes": ["The onsets share the error of HSE06's gap. In our tests on nine magnetic oxides of copper, HSE06's gap was always wider than the measured one, by 1.4 eV on average.", "The remaining notes are on the crystal's structure and ground state.", "r²SCAN can choose the wrong magnetic order, or give one to a crystal that really has none."], "caution": "Some of these results are doubtful; see the notes after them.", "structure": {"cell": {"a": 10.493, "b": 6.161, "c": 5.781, "beta": 122.22}, "sites": [["Li", "4i", 0.3816, 0, 0.6246], ["Cu", "2a", 0, 0, 0], ["Cu", "2c", 0, 0, 0.5], ["Sn", "4e", 0.25, 0.25, 0], ["O", "4i", 0.2283, 0, 0.2216], ["O", "4i", 0.2808, 0, 0.8087], ["O", "8j", 0.0153, 0.208, 0.7458]], "relaxed_in": "r²SCAN", "starting_structure": "a calculated one, made by putting other elements into a structure from the Materials Project or the Crystallography Open Database and relaxing it with the learned potential PET-OMat"}, "values": {"refractive_index_at_long_wavelengths": 2.19, "electronic_permittivity": 4.82, "refractive_index_at_589_nm": 2.43, "refractive_index_at_589_nm_by_polarisation": {"nearly perpendicular to the bc plane": 2.26, "along b": 2.39, "at 5° from c": 2.62}, "birefringence_at_long_wavelengths": 0.281, "birefringence_at_589_nm": 0.364, "abbe_number": null, "onset_of_direct_absorption_at_1_per_μm_eV": 2.55, "onset_above_band_gap_eV": 0.19, "onset_of_direct_absorption_at_10_per_μm_eV": 2.76, "direct_absorption_at_589_nm_per_μm": 0, "efficiency_of_an_ideal_solar_cell_0.5_μm_thick_by_direct_absorption_percent": 10.5}, "ground_state": {"method": "r²SCAN", "program": "dft", "energy_above_hull_meV_per_atom": 61, "magnetic_order": "antiferromagnetic"}, "notes_on_the_results": {"notes": ["Every transition is moved up by 1.48 eV, which makes the least direct gap 2.55 eV, as in HSE06. The band gap in HSE06 is 2.36 eV, and without phonons nothing is absorbed between the two.", "The transition across r²SCAN's least direct gap is weak: its Kane energy 2|p|²/m is 0.03 eV, as a mean over polarisations. No transition at that point up to 3.0 eV higher has a mean Kane energy of 1 eV.", "Some polarisation reaches 1 per μm at 2.55 eV, and at 2.69 eV all of them do, a spread of 0.14 eV. The first polarisation lies at 45° from c and the last at 22° from a, 81° apart.", "Up to 10 eV, the mean ε₂, smoothed by 0.1 eV, has peaks of 5.8 at 3.1 eV and 5.4 at 4.0 eV.", "The mean index rises by 0.4477 from 656 to 486 nm, for an Abbe number of 3.2, which doesn't count, since the crystal absorbs at or near those wavelengths.", "Sunlight (AM1.5G) offers 8.1 mA/cm² above the band gap of 2.36 eV, of which a film 500 nm thick on a mirror, with no reflection at its front, absorbs 5.6 by direct transitions. With only the radiative loss of a perfect absorber with that gap, a film's efficiency would be 10.5%. That is as uncertain as the absorption near the edge.", "The shift exceeds the gap that it corrects, so the strength of the absorption near the edge is uncertain. Where that absorption is strong, the index is uncertain too, even at long wavelengths. In a magnet one shift for all transitions is crude, and those within an ion's own shell, which colour many such crystals, are missing.", "The remaining notes are on the crystal's structure and ground state.", "Without a U, the gap in r²SCAN of a compound with moments on an open d shell can be several times too narrow."]}, "run_times": {"this_property": ["HSE06 single point with band energies (28 atoms, 24 k-points, bands at 5 k-points, spin-polarised): 1.8 min on 16 vCPUs (AMD EPYC).", "r²SCAN single point with independent-particle optics (28 atoms, 147 k-points, 194 bands, k·p interpolation between the k-points, spin-polarised): 86 s on 16 vCPUs (Intel Xeon).", "r²SCAN single point with independent-particle optics (28 atoms, 147 k-points, 1 k-point for the optics, 35 empty bands, spin-polarised): 50 s on 16 vCPUs (Intel Xeon).", "Together these used 65 vCPU-minutes."]}}